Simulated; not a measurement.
{"formula": "MnRh4", "space_group": "I4/m", "property": "magnetic moments under pressure", "method": {"name": "r²SCAN, from cells of slightly less and more volume with the shape and atoms relaxed, at 0 K", "program": "dft", "known_error": "In our tests of r²SCAN on three strongly magnetic metals, the net moment's fall with pressure was within 12% of the measured one in two of them, but three times too small in YFe₂, and in 29 crystals whose d ln m/d ln V was 1 or more, another meta-GGA found no magnetic order in half, and typically differed by a factor of two in the rest."}, "notes": ["The remaining notes are on the crystal's structure and ground state.", "r²SCAN can give a metal moments that are too large, or that the real one lacks, and can choose the wrong order."], "values": {"log_moment_slope_with_log_volume": 0.76, "hydrostatic_bulk_modulus_GPa": 229}, "structure": {"cell": {"a": 6.003, "c": 3.81}, "sites": [["Mn", "2a", 0, 0, 0], ["Rh", "8h", 0.1987, 0.3976, 0]], "relaxed_in": "r²SCAN", "starting_structure": "a calculated one from the Alexandria database"}, "ground_state": {"method": "r²SCAN", "program": "dft", "energy_above_hull_meV_per_atom": 13, "magnetic_order": "antiferromagnetic"}, "notes_on_the_results": {"notes": ["With 2% less and more volume (steps of 0.02 in ln V), and the shape and atoms relaxed, in the same magnetic order, the pressure changes by +4.81 and −4.34 GPa, which is a bulk modulus of 229 GPa. Each 1% of volume changes a by 0.34% and c by 0.32%.", "The integral of the spin density's size, which is 0.93 μB per atom, changes by −1.56% when squeezed and by +1.48% when stretched, so d ln m/d ln V is 0.76."]}, "run_times": {"this_property": ["r²SCAN relaxation in a fixed cell, 5 runs (10 atoms, 576 k-points, spin-polarised): from 13 s (1 step) to 21 s (4 steps) on 16 vCPUs (AMD EPYC), summing to 87 s."]}}